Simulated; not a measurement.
{"subject": "A step of wet etching: the Si–C bond of Si(OH)₂–CH₂ in the ring Si(OH)₂CH₂(SiH₂CH₂), attacked in water by OH⁻, with 3 further water molecules", "context": "The cluster is a free molecule that stands for one site of SiC or SiCO, with no lattice to hold it. The etchant is met in TMAH, KOH and ammonia baths. Clusters and etchants are crossed systematically, so this needn't be a workable etch, and one step's rate isn't a film's etch rate.", "cluster_smiles": "O[Si:1]1(O)C[SiH2][CH2:2]1", "etchant_smiles": "[OH-:3]", "numbered_atoms": "1 is the centre, 2 leaves it, and 3 or an atom like it attacks. Protons on N, O, S and halogens are free to move, so the names are of the starting forms.", "total_charge": -1, "method": {"search": "A learned potential (OrbMol-v2), with a correction for the solvent that we fitted to DFT, searched at random for the complexes, intermediates and saddles, with protons passing directly or by way of the other molecules. It kept only paths on which the named etchant breaks the named bond, though a water may bind the centre too, and which leave the cluster's other bonds whole. So an attack by another of the molecules, on another bond or on a capping group may be faster. Most of that search ran on a quicker network that we taught to copy the potential, which then refined the lowest. All structures are closed shells, so no path by way of radicals, or of the solid's own electrons and holes, was searched.", "structures_and_vibrations": "B3LYP-D4 in PySCF, in a C-PCM continuum of water with SMD's radii (but at least 2 Å for metals), then converged the lowest candidates, followed each saddle downhill to both its ends by relaxations in short steps, and gave the vibrations, by differences of its forces. Its basis is def2-SVP on H to F, and def2-TZVP on heavier atoms without the main groups' f functions, with diffuse functions on N, chalcogens and halogens. Every structure, vibration and energy here is from DFT or beyond. ", "energies": "Final energies are single points by PySCF, in the def2-TZVPD basis with density fitting, in SMD's continuum of water at 25 °C, with SMD18's radii for Br and I and at least 2 Å for each metal. Elements past Kr have def2's scalar-relativistic core potentials, and there is no other relativity, no spin–orbit coupling and no counterpoise correction. The second continuum is C-PCM, with 1.2 times the van der Waals radii (1.32 Å for H, and at least 2.4 Å for metals) and no surface tensions. The values in a vacuum are on the same structures. There most ions with two or more negative charges don't bind their last electrons, which only the basis holds in. CCSD(T) is a composite estimate of its basis limit in a vacuum, with ωB97M-V's solvation energy added: Hartree–Fock in quadruple zeta, MP2's correlation extrapolated from triple and quadruple zeta (both by PySCF), and Psi4's DLPNO-CCSD(T) less its local MP2 in triple zeta, with its normal cut-offs, but for a tight one on pairs and looser ones on triples. The bases are jun-cc-pV(n+d)Z for H, B to F and Al to Cl, cc-pwCVnZ for the d block, and aug-cc-pwCVnZ less its highest diffuse shell for the heavier p block, with core potentials from Cu on. The d block's outer cores and the heavier p block's d shells are correlated, and other cores are frozen. On 14 small reactions of ours, the local approximation was 0.014 eV (0.6% of their mean size) from canonical CCSD(T) on average, and at most 0.04 eV (3%), and bound every complex a little too weakly.", "charges_and_bond_orders": "Charges, Wiberg's bond orders (both in intrinsic atomic orbitals) and frontier levels are ωB97M-V's in SMD. Atoms are numbered by their lines in that point's own structure, and angles are in degrees.", "free_energies": "A free energy adds to each method's energy the zero-point and thermal terms of a rigid rotor and harmonic oscillator, with Grimme's free-rotor entropy for soft modes, at 1 mol/L. Each state is the lowest arrangement that was found for it, with no symmetry number or entropy of conformers, so values are for one bond. Changes of conformer and of hydrogen bonds, the moves of protons away from an intermediate's centre or within the reactants' and products' complexes, and a metal's uptake of water are all taken to be fast.", "barriers_and_rates": "The barrier is the largest rise in free energy along the path, from the separate reactants, their complex, or any intermediate that is reached before that rise's top. B3LYP-D4, with estimated thermal terms, judges which minima off the path are so reached. But where such a minimum seemed deep enough to raise the barrier, and its way in lay within about 30 kJ/mol of that top, ωB97M-V at 25 °C settles it for all methods. Every method's barrier is along the path that is lowest by ωB97M-V, which needn't be its own lowest. Rates are Eyring's, with no tunnelling or recrossing. The continuum is that of pure water at 25 °C at every temperature, which is a rough stand-in for a hot or concentrated bath, and its own entropy is counted in the energy. Bringing molecules together costs a gas's entropy here, so a barrier from the separate reactants probably grows too fast with temperature, by roughly 15 kJ/mol in 100 K, and these rates give no reliable activation energy."}, "known_errors": "These calculations missed their check against measurements, in every method. On 31 measured rates of molecules in water, ωB97M-V's barriers are 13 kJ/mol (17%) off on average, which is over a hundredfold in rate. It orders 49 of 53 clearly different pairs of molecules' rates rightly, but its differences are about as far off as the measured ones are large. Against 19 etch rates of Si, Ge and their compounds, each taken as one site's barrier, it's 27 kJ/mol (30%) off, and orders only 16 of 21 clear pairs rightly, so it doesn't predict selectivities. Its 22 activation energies are 30 kJ/mol (51%) too low on average. No molecule tested an oxidation, fluoride's attack on Si, or any bond of Si or Ge but Si–O, and nothing tested HfO₂, ZrO₂, a low-k film or any III–V compound but AlN. Water's own path also runs in such a bath, so a barrier above water's doesn't mean that this etchant slows the step. In our own tests, three new searches in place of the one, with an earlier and less thorough way of following them up, moved 102 barriers by 4 kJ/mol (6%) on average, 13 of them by over 10, and by at most 26. Converging and vibrating the structures again in a triple-zeta basis on every atom moved 21 smaller cases' barriers by 1.2 kJ/mol (1.4%) on average, and by at most 4. The forces leave out the grid's response. Adding it, on a finer grid, moved 34 structures' free energies by 0.3 kJ/mol on average (0.4% of a typical barrier), and by at most 3.", "separate_reactants": {"about": "The zero of every level is the cluster alone at 1 mol/L, and the etchant together with its waters at 1 mol/L, each in the continuum.", "cluster": {"centre": "Si2", "centre's_charge": 1.72, "centre's_neighbours": [{"atoms": "Si2–C6", "group": "CH₂(Si), which leaves", "length_ang": 1.874, "bond_order": 0.78, "charge": -1.14}, {"atoms": "Si2–O1", "group": "OH", "length_ang": 1.655, "bond_order": 0.76, "charge": -0.9, "hydrogen_bonds_accepted": 0, "angle_from_the_leaving_atom": 110}, {"atoms": "Si2–O3", "group": "OH", "length_ang": 1.656, "bond_order": 0.76, "charge": -0.91, "hydrogen_bonds_accepted": 0, "angle_from_the_leaving_atom": 115}, {"atoms": "Si2–C4", "group": "CH₂(Si)", "length_ang": 1.874, "bond_order": 0.78, "charge": -1.14, "angle_from_the_leaving_atom": 94}], "highest_filled_eV": -10.122, "lowest_empty_eV": 0.829}, "etchant_with_its_waters": {"molecules": "OH⁻ + 3 H₂O", "highest_filled_eV": -9.85}}, "mechanism": "associative: the centre takes a new group, and the bond breaks afterwards", "lowest_path_found": [{"point": "the reactants' complex", "molecules": "Si₂C₂H₇O₂⁻ + 4 H₂O", "free_energy_at_25_C_kJ_per_mol": {"ωB97M-V": -1.7, "PBE0-D3(BJ)": -2.9, "r²SCAN-D4": -8.5, "LC-ωPBE-D3(BJ)": 4.5, "CCSD(T)": -2.8, "ωB97M-V in C-PCM": -3.8}, "energy_without_thermal_terms_by_ωB97M-V_kJ_per_mol": -80.5, "centre": "Si2", "centre's_charge": 1.66, "centre's_neighbours": [{"atoms": "Si2–C6", "group": "CH₂(Si), which leaves", "length_ang": 1.899, "bond_order": 0.74, "charge": -1.12}, {"atoms": "Si2–O1", "group": "O", "length_ang": 1.601, "bond_order": 0.98, "charge": -1.07, "hydrogen_bonds_accepted": 2, "angle_from_the_leaving_atom": 120}, {"atoms": "Si2–O3", "group": "OH", "length_ang": 1.675, "bond_order": 0.71, "charge": -0.95, "hydrogen_bonds_accepted": 0, "angle_from_the_leaving_atom": 105}, {"atoms": "Si2–C4", "group": "CH₂(Si)", "length_ang": 1.909, "bond_order": 0.71, "charge": -1.14, "angle_from_the_leaving_atom": 91}]}, {"point": "saddle 1", "what": "Between the two ends of its descents, Si2–O8 forms.", "unstable_mode_per_cm": "169i", "that_mode_mostly_changes": ["Si2–O8"], "free_energy_at_25_C_kJ_per_mol": {"ωB97M-V": 45.0, "PBE0-D3(BJ)": 49.8, "r²SCAN-D4": 41.4, "LC-ωPBE-D3(BJ)": 53.1, "CCSD(T)": 47.8, "ωB97M-V in C-PCM": 38.7}, "energy_without_thermal_terms_by_ωB97M-V_kJ_per_mol": -30.2, "centre": "Si2", "centre's_charge": 1.66, "centre's_neighbours": [{"atoms": "Si2–C6", "group": "CH₂(Si), which leaves", "length_ang": 1.897, "bond_order": 0.75, "charge": -1.11}, {"atoms": "Si2–O1", "group": "OH", "length_ang": 1.676, "bond_order": 0.71, "charge": -0.9, "hydrogen_bonds_accepted": 1, "angle_from_the_leaving_atom": 115}, {"atoms": "Si2–O3", "group": "OH", "length_ang": 1.674, "bond_order": 0.74, "charge": -0.91, "hydrogen_bonds_accepted": 0, "angle_from_the_leaving_atom": 123}, {"atoms": "Si2–C4", "group": "CH₂(Si)", "length_ang": 1.93, "bond_order": 0.71, "charge": -1.12, "angle_from_the_leaving_atom": 89}, {"atoms": "Si2–O8", "group": "OH", "length_ang": 2.328, "bond_order": 0.23, "charge": -0.9, "hydrogen_bonds_accepted": 2, "angle_from_the_leaving_atom": 87}]}, {"point": "intermediate 1", "what": "an adduct", "molecules": "Si₂C₂H₉O₃⁻ + 3 H₂O", "free_energy_at_25_C_kJ_per_mol": {"ωB97M-V": 26.4, "PBE0-D3(BJ)": 33.0, "r²SCAN-D4": 26.0, "LC-ωPBE-D3(BJ)": 35.9, "CCSD(T)": 24.8, "ωB97M-V in C-PCM": 21.2}, "energy_without_thermal_terms_by_ωB97M-V_kJ_per_mol": -56.5, "centre": "Si2", "centre's_charge": 1.66, "centre's_neighbours": [{"atoms": "Si2–C6", "group": "CH₂(Si), which leaves", "length_ang": 2.021, "bond_order": 0.62, "charge": -1.12}, {"atoms": "Si2–O1", "group": "OH", "length_ang": 1.813, "bond_order": 0.52, "charge": -0.9, "hydrogen_bonds_accepted": 1, "angle_from_the_leaving_atom": 177}, {"atoms": "Si2–O3", "group": "OH", "length_ang": 1.719, "bond_order": 0.65, "charge": -0.89, "hydrogen_bonds_accepted": 1, "angle_from_the_leaving_atom": 90}, {"atoms": "Si2–C4", "group": "CH₂(Si)", "length_ang": 1.927, "bond_order": 0.72, "charge": -1.11, "angle_from_the_leaving_atom": 85}, {"atoms": "Si2–O10", "group": "OH", "length_ang": 1.728, "bond_order": 0.65, "charge": -0.89, "hydrogen_bonds_accepted": 1, "angle_from_the_leaving_atom": 94}]}, {"point": "saddle 2", "what": "Between the two ends of its descents, Si2–C6 breaks and H11 moves from O1 to C6.", "unstable_mode_per_cm": "224i", "that_mode_mostly_changes": ["Si2–C6"], "free_energy_at_25_C_kJ_per_mol": {"ωB97M-V": 40.7, "PBE0-D3(BJ)": 47.7, "r²SCAN-D4": 42.3, "LC-ωPBE-D3(BJ)": 56.9, "CCSD(T)": 39.8, "ωB97M-V in C-PCM": 32.5}, "energy_without_thermal_terms_by_ωB97M-V_kJ_per_mol": -35.2, "centre": "Si2", "centre's_charge": 1.74, "centre's_neighbours": [{"atoms": "Si2–C6", "group": "CH₂(Si), which leaves", "length_ang": 2.567, "bond_order": 0.26, "charge": -1.23}, {"atoms": "Si2–O1", "group": "OH", "length_ang": 1.693, "bond_order": 0.67, "charge": -0.88, "hydrogen_bonds_accepted": 1, "angle_from_the_leaving_atom": 84}, {"atoms": "Si2–O3", "group": "OH", "length_ang": 1.689, "bond_order": 0.69, "charge": -0.95, "hydrogen_bonds_accepted": 0, "angle_from_the_leaving_atom": 178}, {"atoms": "Si2–C4", "group": "CH₂(Si)", "length_ang": 1.874, "bond_order": 0.77, "charge": -1.13, "angle_from_the_leaving_atom": 77}, {"atoms": "Si2–O7", "group": "OH", "length_ang": 1.691, "bond_order": 0.68, "charge": -0.88, "hydrogen_bonds_accepted": 1, "angle_from_the_leaving_atom": 83}]}, {"point": "the products' complex", "molecules": "Si₂C₂H₉O₃⁻ + 3 H₂O", "free_energy_at_25_C_kJ_per_mol": {"ωB97M-V": -166.4, "PBE0-D3(BJ)": -157.1, "r²SCAN-D4": -170.1, "LC-ωPBE-D3(BJ)": -161.7, "CCSD(T)": -167.6, "ωB97M-V in C-PCM": -164.4}, "energy_without_thermal_terms_by_ωB97M-V_kJ_per_mol": -239.2, "centre": "Si2", "centre's_charge": 1.79, "centre's_neighbours": [{"atoms": "Si2–C6", "group": "CH₃(Si), which leaves", "length_ang": 3.858, "bond_order": 0, "charge": -0.88}, {"atoms": "Si2–O1", "group": "OH", "length_ang": 1.669, "bond_order": 0.7, "charge": -0.96, "hydrogen_bonds_accepted": 0}, {"atoms": "Si2–O3", "group": "OH", "length_ang": 1.677, "bond_order": 0.7, "charge": -0.93, "hydrogen_bonds_accepted": 0}, {"atoms": "Si2–C4", "group": "CH₂(Si)", "length_ang": 1.868, "bond_order": 0.72, "charge": -1.15}, {"atoms": "Si2–O10", "group": "O", "length_ang": 1.597, "bond_order": 0.95, "charge": -1.08, "hydrogen_bonds_accepted": 2}]}], "barrier": {"at_25_C_kJ_per_mol": {"ωB97M-V": 46.7, "PBE0-D3(BJ)": 52.6, "r²SCAN-D4": 50.7, "LC-ωPBE-D3(BJ)": 56.9, "CCSD(T)": 50.6, "ωB97M-V in C-PCM": 42.5}, "range_over_the_methods_kJ_per_mol": 14.4, "that_range_as_percent_of_ωB97M-V's_barrier": 31, "by_ωB97M-V_it_runs": "from the reactants' complex to saddle 1", "its_parts_by_ωB97M-V_kJ_per_mol": {"energy_in_a_vacuum": 41.6, "the_continuum": 8.6, "zero_point_energy": -4.7, "thermal_enthalpy": -1.2, "minus_T_times_entropy": 2.3}, "the_same_rise_by_the_structures'_B3LYP-D4_kJ_per_mol": 57.3}, "rates": [{"celsius": 25, "barrier_by_ωB97M-V_kJ_per_mol": 46.7, "log10_of_the_rate_per_second_with_1_mol_per_L_of_etchant": {"ωB97M-V": 4.6, "PBE0-D3(BJ)": 3.6, "r²SCAN-D4": 3.9, "LC-ωPBE-D3(BJ)": 2.8, "CCSD(T)": 3.9, "ωB97M-V in C-PCM": 5.3}, "log10_of_the_dilute_rate_constant_from_the_separate_reactants_by_ωB97M-V_L_per_mol_s": 4.9}, {"celsius": 80, "barrier_by_ωB97M-V_kJ_per_mol": 56.6, "log10_of_the_rate_per_second_with_1_mol_per_L_of_etchant": {"ωB97M-V": 4.5, "PBE0-D3(BJ)": 3.8, "r²SCAN-D4": 5.0, "LC-ωPBE-D3(BJ)": 2.8, "CCSD(T)": 4.1, "ωB97M-V in C-PCM": 5.4}}], "net_reaction": {"about": "That bond's reaction with the neutral reagent, between separate molecules in the continuum with no explicit water, each at 1 mol/L but for water, which is pure. Against eight measured equilibria, ωB97M-V's net reactions are 28 kJ/mol (109%) too favourable for the four in which HF replaces a borate's OH, and 6 (47%) off on average for the rest.", "smiles": "O + O[Si]1(O)C[SiH2]C1 >> C[SiH2]C[Si](O)(O)O", "free_energy_at_25_C_kJ_per_mol": {"ωB97M-V": -151.0, "PBE0-D3(BJ)": -143.6, "r²SCAN-D4": -154.5, "LC-ωPBE-D3(BJ)": -149.1, "CCSD(T)": -150.7, "ωB97M-V in C-PCM": -151.0}, "energy_without_thermal_terms_by_ωB97M-V_kJ_per_mol": -186.7}, "other_saddles_or_held_points": {"about": "These are the structures' own B3LYP-D4 energies, with no thermal terms, above the reactants' complex. None is on the paths above.", "list": [{"between": ["the products' complex", "an intermediate with the bond broken and a new group on the centre"], "is_a_saddle": true, "energy_kJ_per_mol": 14.0, "changing_bonds_ang": ["C–H 1.60", "O–H 1.11"]}, {"between": ["intermediate 1", "an intermediate with the bond broken and a new group on the centre"], "is_a_saddle": true, "energy_kJ_per_mol": 83.9, "changing_bonds_ang": ["Si–C 2.48"]}]}, "starts_in_the_search": 8721, "series": ["Si(OH)₂ in a ring of CH₂ and SiH₂, in which what changes is the ring's size", "Si(OH)₂–CH₂ in the ring Si(OH)₂CH₂(SiH₂CH₂) with each etchant"], "structures_ang": {"the separate cluster": ["O -1.714 1.531 0.023", "Si -0.494 0.537 -0.489", "O -0.257 0.656 -2.123", "C -0.641 -1.275 -0.031", "Si 0.983 -1.063 0.940", "C 1.034 0.803 0.562", "H -2.599 1.409 -0.355", "H 0.000 1.516 -2.490", "H -1.506 -1.510 0.609", "H -0.609 -1.992 -0.866", "H 0.877 -1.388 2.385", "H 2.122 -1.815 0.354", "H 0.872 1.437 1.448", "H 1.932 1.156 0.031"], "the reactants' complex": ["O -0.935 1.186 0.312", "Si 0.616 0.863 0.080", "O 0.999 0.606 -1.530", "C 1.369 -0.552 1.117", "Si 2.864 0.571 1.394", "C 1.938 2.072 0.709", "O -2.348 -0.830 1.162", "O -2.514 1.180 -1.781", "O -1.197 -2.672 -0.479", "O -1.001 -0.964 -2.682", "H -2.143 -0.974 2.097", "H -1.791 -0.028 0.884", "H 1.541 -1.517 0.616", "H 0.815 -0.731 2.054", "H 3.328 0.693 2.804", "H 4.037 0.190 0.560", "H 1.557 2.712 1.523", "H 2.453 2.704 -0.030", "H -0.288 -2.776 -0.160", "H -1.924 1.225 -0.960", "H -3.396 0.955 -1.449", "H -1.090 -1.622 -1.952", "H -1.616 -2.044 0.168", "H 0.373 0.012 -2.008", "H -1.650 -0.258 -2.451"], "saddle 1": ["O -1.257 -0.362 0.320", "Si 0.395 -0.611 0.444", "O 1.273 0.469 1.374", "C 0.420 -2.176 1.573", "Si 0.770 -3.198 0.035", "C 1.169 -1.638 -0.951", "O -1.983 2.051 1.691", "O 0.492 1.218 -0.993", "O -1.752 0.860 -2.159", "O -0.240 3.493 0.039", "H -1.569 0.048 -0.517", "H 1.387 1.295 0.876", "H 1.284 -2.182 2.260", "H -0.489 -2.409 2.148", "H -0.430 -3.909 -0.490", "H 1.870 -4.200 0.133", "H 2.258 -1.460 -1.000", "H 0.751 -1.516 -1.961", "H -1.387 2.633 1.165", "H 1.276 1.154 -1.557", "H -1.796 1.160 1.328", "H -0.814 1.084 -1.816", "H -2.257 1.683 -2.083", "H 0.122 2.646 -0.391", "H 0.505 3.867 0.532"], "intermediate 1": ["O 1.193 1.331 -0.287", "Si 0.536 -0.349 -0.116", "O -0.132 0.154 1.386", "C 2.252 -1.226 -0.098", "Si 1.493 -2.721 0.736", "C -0.206 -2.207 0.174", "O -2.883 0.577 1.079", "O -2.245 1.890 -1.361", "O -0.328 3.507 -0.139", "O -0.318 -0.100 -1.598", "H 1.782 1.420 -1.049", "H 0.171 1.036 1.648", "H 2.506 -1.484 -1.144", "H 3.110 -0.695 0.342", "H 1.665 -2.681 2.219", "H 2.005 -4.057 0.298", "H -0.458 -2.715 -0.776", "H -1.054 -2.332 0.865", "H -1.944 0.360 1.277", "H -1.692 2.587 -0.942", "H -2.814 1.059 0.226", "H 0.266 2.698 -0.166", "H -0.496 3.664 0.802", "H -0.821 -0.892 -1.838", "H -1.587 1.176 -1.538"], "saddle 2": ["O -0.548 -1.176 -0.556", "Si -0.564 0.258 0.343", "O -1.018 1.306 -0.902", "C -1.950 0.534 1.574", "Si -1.703 -1.012 2.614", "C 0.062 -1.297 2.287", "O 0.961 0.917 0.660", "O 0.370 -1.391 -3.117", "O 2.721 1.739 -1.248", "O 0.727 1.367 -3.157", "H -0.200 -1.878 0.019", "H -0.434 1.345 -1.689", "H -1.689 1.429 2.168", "H -2.932 0.716 1.107", "H -2.542 -2.118 2.047", "H -2.239 -0.817 4.010", "H 0.739 -0.741 2.964", "H 0.399 -2.347 2.232", "H 1.381 0.355 1.334", "H 1.197 -1.895 -3.077", "H 0.043 -1.360 -2.182", "H 2.105 1.481 -0.517", "H 2.928 2.672 -1.087", "H 0.679 0.387 -3.249", "H 1.508 1.525 -2.579"], "the products' complex": ["O 0.102 -0.623 -2.317", "Si 1.125 -0.794 -1.009", "O 2.492 -1.506 -1.668", "C 1.715 0.892 -0.460", "Si 0.419 2.166 -0.018", "C -0.708 1.625 1.374", "O -2.085 -1.825 0.483", "O -2.533 -0.144 -1.595", "O 1.335 -1.366 2.620", "O 0.472 -1.665 0.159", "H -0.838 -0.413 -2.107", "H 2.398 -2.434 -1.930", "H 2.340 1.323 -1.263", "H 2.373 0.761 0.418", "H -0.404 2.485 -1.221", "H 1.089 3.442 0.372", "H -1.432 2.417 1.622", "H -0.122 1.401 2.281", "H -1.267 0.719 1.097", "H -2.480 -0.741 -0.802", "H -2.629 0.749 -1.231", "H 1.048 -0.483 2.893", "H 1.008 -1.458 1.669", "H -2.346 -2.734 0.276", "H -1.073 -1.795 0.357"]}, "run_times": ["search by a learned potential (OrbMol-v2) plus a model of solvation (25 atoms): 670 s on 32 vCPUs (AMD EPYC).", "convergence of saddles, with the descents to their ends, by B3LYP-D4 in C-PCM water, in PySCF, 4 runs (25 atoms): 526 to 648 s each on 8 vCPUs (AMD EPYC).", "relaxation of the lowest candidates by B3LYP-D4 in C-PCM water, in PySCF, 3 runs (25 atoms): 309 to 415 s each on 8 vCPUs (AMD EPYC).", "vibrations by B3LYP-D4 in C-PCM water, in PySCF, 6 runs (17 to 25 atoms): 196 to 796 s each on 16 vCPUs (AMD EPYC, Intel Xeon).", "def2-TZVPD single points in PySCF, in four functionals in SMD water, and in ωB97M-V also in C-PCM and a vacuum, 10 runs (3 to 25 atoms): 18 to 885 s each on 4 vCPUs (AMD EPYC, Intel Xeon).", "search by a learned potential (OrbMol-v2) plus a model of solvation, 3 runs (11 to 17 atoms): 102 to 298 s each on 16 vCPUs (AMD EPYC, Intel Xeon).", "relaxation of the lowest candidates by B3LYP-D4 in C-PCM water, in PySCF, 4 runs (3 to 17 atoms): 17 to 201 s each on 4 vCPUs (AMD EPYC, Intel Xeon).", "vibrations by B3LYP-D4 in C-PCM water, in PySCF, 3 runs (3 to 14 atoms): 7 to 209 s each on 4 vCPUs (AMD EPYC).", "search by a learned potential (OrbMol-v2) plus a model of solvation (3 atoms): 10 s on 4 vCPUs (AMD EPYC)."]}